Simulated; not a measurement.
{"formula": "CsZnGaF6", "space_group": "Imma", "property": "effective masses", "method": {"name": "r²SCAN without spin–orbit coupling or phonons, as the bare bands' conductivity masses, averaged over each edge's carriers at 300 K", "program": "The DFT code and BoltzTraP2 26.3.1", "known_error": "In our tests against HSE06 with spin–orbit coupling, r²SCAN's mean masses were 8% off for the electrons of 12 semiconductors and 13% off for the holes of nine, which were mostly too light."}, "notes": ["A carrier's mass is the harmonic mean over directions.", "The distance to the next band is the least at one k-point, among the states within 0.1 eV of the edge.", "The remaining notes are on the crystal's structure and ground state.", "The gap of a halide in r²SCAN is typically 25 to 35% too narrow, by our tests."], "structure": {"cell": {"a": 7.255, "b": 7.326, "c": 10.336}, "sites": [["Cs", "4e", 0, 0.25, 0.6224], ["Zn", "4c", 0.25, 0.25, 0.25], ["Ga", "4a", 0, 0, 0], ["F", "4e", 0, 0.25, 0.3248], ["F", "4e", 0, 0.25, 0.9423], ["F", "16j", 0.1848, 0.0461, 0.1221]], "relaxed_in": "r²SCAN", "starting_structure": "a calculated one from the Alexandria database"}, "values": {"electron_mass_mₑ": 0.49, "electron_density_of_states_mass_mₑ": 0.49, "effective_density_of_conduction_states_at_300_K_per_cm3": 8.5e+18, "conduction_bottom_at": "Γ", "distance_to_the_next_conduction_band_eV": 3.25, "hole_mass_mₑ": 2.3, "hole_masses_by_direction_mₑ": {"along a": 1.1, "along c": 4.7, "along b": 6.0}, "hole_density_of_states_mass_mₑ": 2.7, "effective_density_of_valence_states_at_300_K_per_cm3": 1.1e+20, "valence_top_at": "Γ", "distance_to_the_next_valence_band_eV": 0.69}, "ground_state": {"method": "r²SCAN", "program": "dft", "energy_above_hull_meV_per_atom": 0, "magnetic_order": "none"}, "run_times": {"this_property": ["r²SCAN single point with band energies, 5 runs (18 atoms, 48 k-points): from 6 s (bands at 38 k-points) to 46 s (bands at 320 k-points) on 16 vCPUs, summing to 1.8 min.", "BoltzTraP2, band interpolation and Boltzmann transport (18 atoms, 2 bands, 464 irreducible k-points): 3 s on 4 vCPUs (AMD EPYC).", "Together these used 29 vCPU-minutes."]}}